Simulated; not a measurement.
{"molecule": "SiMe3(OtBu)", "what": "The cross section and rate for the ionisation of (tert-butoxy)trimethylsilane by electrons, with its polarisability, in the gas", "formula": "C7H18OSi", "ligands": {"Me": "methyl", "OtBu": "tert-butoxo"}, "about": "Each species is calculated as one molecule in vacuum, in its lowest form found. Molecules are chosen to fill series, and some have never been made.", "series": ["The ions of Si(OtBu)X3, in the gas", "The ions of SiMe3X, in the gas", "The ions of SiMeₙ(OtBu), in the gas"], "method": {"structure": "The lowest form found of the neutral, a singlet, from starts that the learned potential OrbMol-v2 proposed. It was relaxed in ωB97X-D3(BJ), in PySCF.", "cross_section": "The binary-encounter-Bethe (BEB) model of Kim and Rudd (Phys. Rev. A 50, 3954), a formula with no fitted constant, on the binding and kinetic energies of Hartree–Fock orbitals from PySCF 2.15.1. Those are in def2-TZVP. The level with the largest share (91%) of the orbital that ωB97X-D3(BJ)'s ion lacks is moved to ωB97M-V's vertical ionisation energy, as is any that lies above that, and the others keep Hartree–Fock's energies, which are often too deep. The rates depend strongly on those levels, so they're rougher than the peak. It's the total over all the ions that a collision gives, but leaves out excitation followed by autoionisation. Orbitals of like energies are listed together. Atoms beyond Ne have that basis uncontracted, and SBKJC core potentials, after Huo and Kim (Chem. Phys. Lett. 319, 576). Ionisation from those cores is left out.", "on_G₀W₀'s_levels": "The same sum, on ωB97X-D3(BJ)'s orbitals in that basis, with their binding energies from PySCF's G₀W₀ (density-fitted, by analytic continuation), and with no level moved. Each estimates a band of the photoelectron spectrum, without spin–orbit coupling, though beyond about 20 eV a real band often breaks up into satellites. Levels that DFT puts deeper than 40 eV only keep DFT's energies, and are marked so. A level's make-up is Löwdin's, in the free atoms' orbitals.", "dipole_and_polarisability": "ωB97M-V without its VV10 term, in PySCF, with all electrons in x2c-TZVPPall and diffuse functions. The polarisability is the electronic part alone, from the dipole in small static fields."}, "checks_against_measurements": ["On 13 measured peak cross sections of main-group molecules (etchants, CO2 and halides of Si, Ga, Ge and Sn), BEB on Hartree–Fock's levels is off by a mean of 1.54 Å² (20.6%), and it misses the limits that were set beforehand (20% in values, 50% in their differences, and 85% of those with the right sign). Its mean signed error is -9.8%, and its largest is 3.71 Å². Its differences between related molecules are 38% off, and 10 of the 11 that are clearly not zero have the right sign. On those 13, BEB on G₀W₀'s levels is off by 22.7%, and misses the limits too. On 7 more (alcohols, oxides of nitrogen and C2H2), which are too few to judge, the two are off by 12.5% and 20.6%, or 16.1% and 19.5% with a rough value for SiMe4.", "The rates, and the cross sections away from the peak, aren't checked.", "On 240 measured photoelectron bands up to 20 eV, of 50 small closed-shell molecules with no metal (matched in order), G₀W₀ is off by a mean of 0.24 eV (1.6%) and at most 1.0 eV, which passes the limit of 3% that was set beforehand. On 58 measured first bands of closed shells, many with heavy atoms, G₀W₀ is off by a mean of 0.15 eV (1.3%) and at most 0.5 eV, which passes the limit of 3% that was set beforehand. Radicals' aren't checked.", "On 16 measured polarisabilities (of hydrides, halides, three metallocenes and OsO4), ωB97M-V is off by a mean of 0.31 Å³ (3.6%), which passes the limit of 6% that was set beforehand, as do its trends. It had no case like this one, so this counts as unchecked."], "vertical_ionisation_energy_eV": {"ωB97M-V": 9.51, "PBE0-D3(BJ)": 9.15, "r²SCAN-D4": 8.92, "B2GP-PLYP-D3(BJ)": 9.62, "CCSD(T)": 9.68}, "Hartree–Fock_orbitals_[binding_eV,kinetic_eV,electrons]": [[11.0, 41.9, 2, "moved to the ionisation energy"], [11.3, 37.3, 2], [12.2, 38.2, 4], [13.8, 36.1, 6], [14.1, 27.7, 4], [14.4, 26.7, 4], [14.9, 27.2, 4], [15.1, 25.0, 2], [15.4, 26.2, 4], [16.1, 24.5, 2], [17.0, 31.7, 4], [18.1, 34.2, 2], [21.1, 41.8, 2], [24.9, 33.2, 4], [25.4, 34.6, 4], [26.1, 29.5, 2], [28.9, 39.9, 2], [36.4, 66.9, 2], [305.2, 435.9, 14], [558.6, 794.3, 2]], "BEB_cross_section_Å²": {"10 eV": 0.0605, "12 eV": 0.386, "15 eV": 1.83, "20 eV": 7.04, "30 eV": 14.9, "50 eV": 21.7, "70 eV": 23.3, "100 eV": 22.8, "200 eV": 18.2, "500 eV": 10.7, "1000 eV": 6.46}, "its_peak": {"eV": 76, "Å²": 23.3}, "BEB_rate_coefficient_for_Maxwellian_electrons_m³_per_s": {"kT = 2 eV": {"value": 3.2e-16, "with_the_methods'_highest_and_lowest_ionisation_energies": [3.1e-16, 3.9e-16]}, "kT = 3 eV": {"value": 3.2e-15, "with_the_methods'_highest_and_lowest_ionisation_energies": [3.1e-15, 3.5e-15]}, "kT = 5 eV": {"value": 2.4e-14, "with_the_methods'_highest_and_lowest_ionisation_energies": [2.4e-14, 2.5e-14]}, "kT = 10 eV": {"value": 1.4e-13, "with_the_methods'_highest_and_lowest_ionisation_energies": [1.4e-13, 1.5e-13]}}, "on_G₀W₀'s_levels": {"G₀W₀_levels_[binding_eV,kinetic_eV,electrons,make-up]": [[9.9, 49.3, 2, "44% O 2p, 42% C 2p"], [10.3, 44.8, 2, "50% C 2p, 32% O 2p"], [11.2, 36.5, 4, "60% C 2p"], [12.7, 36.3, 4, "50% C 2p, 29% H 1s"], [13.0, 37.3, 2, "50% C 2p, 26% H 1s"], [13.2, 29.3, 2, "57% C 2p, 41% H 1s"], [13.6, 27.4, 6, "59% C 2p, 38% H 1s"], [14.0, 27.7, 4, "58% C 2p, 33% H 1s"], [14.4, 25.6, 6, "58% C 2p, 32% H 1s"], [14.9, 24.8, 2, "60% C 2p, 21% H 1s"], [15.6, 30.3, 4, "59% C 2p, 22% H 1s"], [16.6, 33.4, 2, "53% C 2p"], [19.0, 42.8, 2, "31% O 2p, 20% C 2s"], [21.9, 34.1, 4, "51% C 2s, 37% H 1s"], [22.5, 35.3, 4, "47% C 2s, 32% H 1s"], [22.9, 29.9, 2, "48% C 2s, 32% H 1s"], [25.0, 41.3, 2, "52% C 2s"], [30.4, 66.2, 2, "60% O 2s"], [279.3, 435.5, 14, "99% C 1s", "DFT's"], [522.2, 793.8, 2, "100% O 1s", "DFT's"]], "BEB_cross_section_Å²": {"10 eV": 0.0109, "12 eV": 0.542, "15 eV": 2.81, "20 eV": 8.94, "30 eV": 17.7, "50 eV": 24.8, "70 eV": 26.3, "100 eV": 25.5, "200 eV": 20.1, "500 eV": 11.7, "1000 eV": 7.06}, "its_peak": {"eV": 73, "Å²": 26.3}, "BEB_rate_coefficient_for_Maxwellian_electrons_m³_per_s": {"kT = 2 eV": 4.3e-16, "kT = 3 eV": 4.2e-15, "kT = 5 eV": 3.1e-14, "kT = 10 eV": 1.7e-13}, "agreement": "Its first level, at 9.89 eV, is 4% above ωB97M-V's vertical ionisation energy. Its peak is 13% above that on Hartree–Fock's levels, and its rate at kT = 3 eV is 32% above theirs."}, "in_ωB97M-V": {"dipole_moment_D": 0.99, "mean_polarisability_Å³": 17.3}, "atoms_in_ωB97X-D3(BJ)_Å": "Si 0.000 0.000 0.000; C 0.977 1.390 0.767; H 1.045 1.262 1.859; H 2.002 1.417 0.366; H 0.503 2.365 0.566; C -0.094 0.245 -1.855; H -0.682 -0.540 -2.355; H 0.909 0.265 -2.309; H -0.580 1.211 -2.073; C -1.737 0.005 0.699; H -1.726 -0.223 1.777; H -2.394 -0.725 0.203; H -2.189 1.003 0.571; C 1.388 -3.557 1.099; C 0.757 -2.722 -0.017; C 1.564 -2.868 -1.311; C -0.697 -3.150 -0.238; O 0.827 -1.364 0.421; H 0.820 -3.430 2.033; H 1.400 -4.626 0.834; H 2.422 -3.225 1.277; H 2.593 -2.512 -1.152; H 1.115 -2.280 -2.124; H 1.603 -3.922 -1.630; H -1.167 -2.561 -1.041; H -0.746 -4.211 -0.527; H -1.283 -3.015 0.684", "run_times": ["ωB97X-D3(BJ) relaxations of a neutral species, with its vibrations, and its single points in four functionals and with spin–orbit coupling, and its ions at that structure, its Hartree–Fock orbitals and its dipole in small fields, in PySCF (27 atoms): 2,033 s on 8 vCPUs (AMD EPYC).", "ωB97X-D3(BJ) single points of a neutral and its cation, with the neutral's Hartree–Fock orbitals and G0W0 levels, in PySCF (27 atoms): 393 s on 8 vCPUs (Intel Xeon)."]}